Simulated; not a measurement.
{"property": "how strain changes a point defect's energies", "host": "zinc-blende GaAs", "formula": "GaAs", "defect": "Sc on a site of Ga", "symbol": "Sc_Ga", "method": "Plane-wave PAW DFT in our DFT code, in a supercell of 256 sites with one k-point away from Γ, Gaussian smearing of 0.01 eV and no symmetry, at 0 K and without vibrations, dispersion or spin–orbit coupling. Each charge starts from its own lowest site, structure and spin, which a search of many sites, rebonded shapes and random moves had found in r²SCAN and HSE06, without strain. HSE06 relaxed the atoms to 0.005 eV/Å without strain, and to 0.01 at each strain of the series. DD-r²SCAN and r²SCAN each moved the atoms again, without strain. Each method has its own lattice and elastic constants, and its cutoff's middle is 390 eV in HSE06, 450 eV in DD-r²SCAN and 450 eV in r²SCAN. DD-r²SCAN is a dielectric-dependent global hybrid on r²SCAN, whose 8.6% of exact exchange is the inverse of r²SCAN's optical permittivity. G₀W₀ gives only the slope of the host's gap, on r²SCAN's orbitals and lattice and among 6×6×6 k-points, and warned that its gap or screening isn't converged. Each relaxed cell was searched for lower electronic states. A strained one starts from the unstrained structure and magnetic order, so another form may come lower under strain. Dipoles come from the stress less the perfect supercell's, averaged over the defect's own symmetry.", "known_error": "Against measurements, and as a share of their mean size, HSE06 missed the volumes of 12 dopants in Si, Ge, GaAs and diamond by 20% on average, the pressure shifts of 16 levels in Si, Ge, GaAs and InP by 19%, and the traceless dipoles of 6 defects in Si and diamond by 26%, with every clear sign right. Most of those levels' shifts are largely the band's own. No other host was checked, and so no oxide or nitride.", "definitions": "Strain and stress are positive in tension. The conventional cell's a lies along x and its b in the plane of x and y, and tensors are listed as xx, yy, zz, yz, xz and xy. The elastic dipole is minus the formation energy's slope in the strain, with the atoms' chemical potentials fixed. The relaxation volume is that energy's slope in the pressure, where 1 Å³ is 6.24 meV/GPa. It's the crystal's change of volume at a fixed number of sites. An atom's listed neighbours are only its nearest, and may leave out bonds that are over about a tenth longer. Under biaxial strain the crystal is a film on the named plane with a free face, and under uniaxial stress a bar along the named direction with free sides, both by linear elasticity.", "notes": [], "host_crystal": {"space_group": "F-43m", "a_b_c_Å": {"HSE06": [5.684, 5.684, 5.684], "DD-r²SCAN": [5.658, 5.658, 5.658], "r²SCAN": [5.668, 5.668, 5.668]}, "volume_per_atom_Å3": {"HSE06": 22.95, "DD-r²SCAN": 22.64, "r²SCAN": 22.76}, "bulk_modulus_GPa": {"HSE06": 72, "DD-r²SCAN": 75, "r²SCAN": 72}, "elastic_constants_in_HSE06_GPa": {"C11": 117, "C12": 50, "C44": 60}, "band_gap_eV": {"HSE06": 1.28, "DD-r²SCAN": 1.4, "r²SCAN": 0.96}, "gap_under_pressure_meV_per_GPa": {"HSE06": 117.0, "DD-r²SCAN": 113.9, "r²SCAN": 110.7, "G₀W₀": 123.9}}, "states": [{"charge": 0, "net_spin_μB": 0, "structure_in_HSE06": {"point_group_within_0.04_Å": "-43m", "in_words": "One Sc has 4 As at 2.60 Å, and lies on a site of Ga, which in the perfect crystal has 4 neighbours at a mean 2.46 Å.", "nearest_atoms_Å": ["Sc 0.00 0.00 0.00", "As -1.50 -1.50 -1.50", "As 1.50 1.50 -1.50", "As 1.50 -1.50 1.50", "As -1.50 1.50 1.50"]}, "Bader_charges_and_volumes_in_HSE06": "Sc +1.72 e and 12.7 Å³; the perfect host's As -0.82 e and 29.4 Å³; the perfect host's Ga +0.82 e and 16.5 Å³", "elastic_dipole_eV": {"HSE06": [5.3, 5.3, 5.3, 0.0, 0.0, 0.0], "DD-r²SCAN": [5.6, 5.6, 5.6, 0.0, 0.0, 0.0], "r²SCAN": [5.4, 5.4, 5.4, 0.0, 0.0, 0.0]}, "relaxation_volume_Å3": {"HSE06": 11.8, "DD-r²SCAN": 12.0, "r²SCAN": 12.0}, "slopes_of_the_formation_energy": {"meV_per_%_of_biaxial_strain": {"(0 0 1)": {"HSE06": -61, "DD-r²SCAN": -64, "r²SCAN": -62}}, "meV_per_%_of_strain_under_uniaxial_stress": {"[1 1 0]": {"HSE06": -30, "DD-r²SCAN": -32, "r²SCAN": -30}}}}], "agreement_of_the_methods": "Each of the defect's volumes and slopes has 3 methods. Of the 3 that aren't close to zero, they agree on every sign, and their range is a median 5% of the largest size. With r²SCAN in VASP at 600 eV, on the same lattice, elastic constants and k-points, the relaxation volume of the charge 0 is 13.1 Å³ against 12.0, which differs by 5% of the host's volume per atom. Its dipole's components change by up to 0.5 eV and its principal values by 0.5, of at most 5.4.", "series_in_HSE06": {"hydrostatic_pressure": {"volume_change_%": [-1.5, 0.0, 1.5], "pressure_GPa": [1.12, 0.0, -1.04], "band_gap_eV": [1.413, 1.285, 1.158], "charge_0": {"change_in_formation_energy_meV": [82, 0, -78], "mean_distance_from_Sc_to_its_4_nearest_As_Å": [2.588, 2.599, 2.612]}}, "biaxial_strain_on_(0 0 1)": {"strain_%": [-2.0, -1.0, 0.0, 1.0, 2.0], "stress_GPa": [-2.67, -1.29, 0.0, 1.2, 2.32], "volume_change_per_unit_strain": 1.15, "band_gap_eV": [1.392, 1.342, 1.285, 1.114, 0.947], "charge_0": {"change_in_formation_energy_meV": [108, 58, 0, -64, -133], "mean_distance_from_Sc_to_its_4_nearest_As_Å": [2.582, 2.59, 2.599, 2.607, 2.617]}}, "uniaxial_stress_along_[1 1 0]": {"strain_%": [-1.0, 0.0, 1.0], "stress_GPa": [-1.25, 0.0, 1.19], "volume_change_per_unit_strain": 0.56, "band_gap_eV": [1.27, 1.285, 1.2], "charge_0": {"change_in_formation_energy_meV": [27, 0, -32], "mean_distance_from_Sc_to_its_4_nearest_As_Å": [2.594, 2.599, 2.603]}}}, "run_times": ["HSE06 relaxation and search for lower states of the perfect supercell, in our DFT code (256 atoms): 90 s on one H200.", "HSE06 relaxation and search for lower states, in our DFT code (256 atoms): 91 s on one H100.", "HSE06 relaxations and searches for lower states under strain of the perfect supercell, in our DFT code, 3 runs (256 atoms): 169 to 311 s each on one H200.", "HSE06 relaxations and searches for lower states under strain, in our DFT code (256 atoms): 679 s on one H100.", "DD-r²SCAN relaxation and search for lower states of the perfect supercell, in our DFT code (256 atoms): 122 s on one H200.", "DD-r²SCAN relaxation and search for lower states, in our DFT code (256 atoms): 114 s on one H100.", "r²SCAN relaxation and search for lower states of the perfect supercell, in our DFT code (256 atoms): 281 s on 32 vCPUs (AMD EPYC).", "r²SCAN relaxation and search for lower states, in our DFT code (256 atoms): 628 s on 32 vCPUs (AMD EPYC 9755)."]}